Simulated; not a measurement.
{"material": "amorphous Si₆₆N₂₆C₈ at 2.588 g/cm³", "nominal_atomic_percent": {"C": 8.0, "N": 26.0, "Si": 66.0}, "how_its_cells_were_made": "Learned potentials (NEPs) cooled 6 melts of about 100 atoms (starting temperature 3300 to 4100 K) at 7.5 to 35 K/ps, at the stated density. Of several coolings of each, the amorphous one of lowest energy was annealed by the learned potential PET-MAD. The amorphous ones were 5 from NEP89 and 1 from the NEP fitted to PBEsol. VASP, in r²SCAN+rVV10 without spin, then relaxed each glass's atoms at 0 K. Springs hindered gas molecules from forming while it was hot. The density is an input. So fast a quench leaves far more dangling bonds than a real film has, and the composition may really crystallise or unmix.", "cell": "Number 6 of 6. One cell's values scatter about the glass's.", "atoms_in_the_cell": {"C": 8, "N": 26, "Si": 66}, "structure": {"method": "A learned potential's quench, last relaxed in r²SCAN+rVV10 by our DFT code.", "cubic_cell_side_angstrom": 11.408, "positions_angstrom": {"C": [[7.91, 7.04, 3.27], [5.37, 0.96, 5.44], [3.52, 3.16, 3.5], [5.74, 3.24, 1.11], [7.14, 6.81, 4.38], [9.97, 8.96, 1.29], [5.33, 2.6, 8.17], [7.37, 10.77, 1.18]], "N": [[5.52, 10.46, 3.31], [7.29, 1.35, 3.31], [7.82, 8.42, 10.92], [3.08, 10.15, 4.77], [5.06, 5.74, 7.49], [10.03, 7.14, 10.12], [5.73, 3.96, 5.39], [7.23, 5.89, 0.71], [8.72, 11.03, 10.44], [8.72, 9.03, 8.32], [6.85, 11.1, 8.22], [6.23, 1.16, 10.55], [7.56, 4.2, 3.03], [8.34, 2.21, 0.69], [5.06, 5.45, 3.06], [5.38, 8.45, 8.49], [0.9, 8.61, 3.21], [7.73, 4.13, 10.06], [5.75, 9.53, 5.99], [5.7, 7.98, 1.61], [3.79, 8.24, 3.08], [4.0, 10.24, 0.97], [3.37, 2.39, 6.28], [8.21, 9.93, 3.71], [7.48, 6.59, 8.75], [4.18, 11.17, 7.84]], "Si": [[8.5, 10.7, 8.76], [6.37, 5.04, 4.12], [0.37, 3.57, 7.43], [7.26, 1.2, 5.09], [10.95, 0.01, 3.84], [2.43, 3.84, 6.48], [1.14, 9.25, 8.23], [7.65, 0.66, 0.03], [3.29, 5.86, 7.33], [7.11, 11.01, 2.85], [9.1, 8.77, 6.6], [4.37, 5.44, 10.29], [5.93, 4.18, 7.17], [11.06, 5.97, 9.31], [10.7, 2.63, 5.59], [2.46, 8.6, 4.08], [8.54, 2.63, 6.46], [1.42, 2.85, 9.45], [10.89, 7.73, 0.13], [0.66, 5.73, 0.86], [6.63, 1.36, 8.89], [2.18, 4.47, 4.28], [4.37, 4.11, 2.14], [8.53, 7.76, 9.5], [4.49, 1.32, 7.08], [7.89, 4.91, 8.44], [2.89, 10.67, 8.96], [4.55, 2.65, 4.97], [1.35, 8.69, 10.52], [10.93, 7.15, 6.11], [4.48, 6.88, 2.28], [10.11, 5.25, 7.35], [4.91, 1.98, 11.35], [9.01, 3.1, 10.71], [4.87, 10.59, 4.88], [8.93, 10.71, 5.09], [0.32, 0.64, 6.14], [3.36, 0.47, 1.09], [5.56, 10.02, 7.69], [9.0, 8.56, 2.98], [6.9, 8.12, 5.77], [7.29, 2.69, 2.13], [10.94, 7.58, 3.82], [11.27, 4.12, 10.76], [0.27, 1.76, 2.38], [8.54, 9.79, 0.3], [0.03, 3.72, 3.64], [2.04, 6.71, 5.48], [3.95, 3.21, 9.51], [10.57, 5.57, 2.61], [1.75, 7.01, 8.83], [1.01, 0.18, 0.65], [4.83, 9.36, 2.2], [8.2, 5.58, 2.14], [0.05, 9.84, 2.18], [1.99, 0.1, 4.71], [6.44, 4.61, 11.24], [3.5, 9.46, 10.9], [10.89, 11.09, 8.1], [3.06, 5.59, 0.86], [2.58, 1.6, 3.03], [6.17, 7.11, 7.69], [8.95, 1.86, 8.59], [4.89, 7.78, 10.06], [1.02, 0.56, 9.69], [6.58, 7.48, 0.23]]}}, "density": {"method": "It's an input.", "g_per_cm3": 2.59}, "pressure": {"method": "The static pressure at that density, in r²SCAN+rVV10 by our DFT code.", "known_error": "It was within 1.5 GPa of VASP's in 19 films. It depends on the quench, and isn't a prediction of a deposited film's stress.", "gpa": -3.6}, "thermal_conductivity": {"method": "Calculated by the harmonic theory of Allen and Feldman, in r²SCAN+rVV10 without spin, by our plane-wave PAW DFT code. That relaxed the cell's atoms again at its volume, to 0.003 eV/Å, and found its force constants by perturbation theory, at 500 eV and the k-point (¼, ¼, ¼). They were interpolated to 4×4×4 wavevectors, with the long-ranged forces of the Born charges. A mode's diffusivity sums its couplings to the others by the heat flux, and we gave that sum's delta function a Gaussian's standard deviation of 1.4 meV, which is four spacings of the lower half of the modes. The modes have Bose–Einstein statistics, and the structure is frozen at every temperature. Anharmonicity, the long free paths of sound waves, any electrons' heat and a film's interfaces are left out.", "known_error": "It failed its check, and can read far too low. For 17 films of silicon nitride, silicon and carbon at room temperature, it gave a median 0.7 of the measured value, and 0.4 to 1.0 for eight in ten. It told them apart no better than one constant does. Hydrogenated silicon came out at a third of the measured value, and a bulk diamond-like carbon at under a tenth. Three carbon films read 0.8 to 1.5 at room temperature, and 0.4 to 0.9 at 100 K.", "cautions": ["Some of these results are doubtful; see the notes after them."], "at_300_k_w_per_m_k": 0.914, "along_x_y_and_z_at_300_k_w_per_m_k": [0.765, 1.06, 0.913], "by_temperature_w_per_m_k": {"100 K": 0.444, "150 K": 0.643, "200 K": 0.773, "250 K": 0.857, "300 K": 0.914, "400 K": 0.982, "500 K": 1.02, "600 K": 1.04}, "notes_on_the_results": {"cautions": ["In this cell, halving or doubling the Gaussian changes the value at 100 K by 16%."]}}, "dielectric_response": {"method": "Perturbation theory in r²SCAN+rVV10 by our DFT code, on a shifted 2×2×2 mesh, with the ions' part from the harmonic modes at Γ. One soft mode can dominate that part in a cell.", "known_error": "These weren't checked against measurements, and defect levels in a quenched cell's gap can inflate them. In 16 cells the electronic constant was a median 7% above that of a method in VASP, and the static one 11%.", "electronic_dielectric_constant": 12.6, "static_dielectric_constant": 16.9, "mean_born_charges_e": {"C": -2.52, "N": -3.3, "Si": 1.61}}, "run_times": ["r²SCAN+rVV10 relaxation, perturbation theory with a field and Allen–Feldman sums in our DFT code (100 atoms): 924 s on 16 vCPUs (AMD EPYC)."]}